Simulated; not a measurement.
{"formula": "BaEuI2F2", "space_group": "P4mm", "property": "magnetic ground state among collinear orders", "method": {"name": "r²SCAN+rVV10", "program": "dft", "known_error": "On compounds whose moments are Eu's in our tests, it told rightly whether a magnet has a net moment or is an antiferromagnet in 40 of 65, gave a net moment to 25 of the 51 antiferromagnets, and gave moments to all 6 that have no magnetic order. Its competing phases and elements may have used any of our builds. Put on one zero, their energies agreed within 0.13 meV per atom in nine of ten, but about one magnetic run in fifty ended in another state."}, "notes": ["The moments are spins alone, and a site's is that within a sphere whose radius is about 0.4 of its atom's shortest bond.", "The values with spin–orbit coupling rest on a further run, with no atom moved and the spins started along c. All the others leave it out.", "r²SCAN can make the volume of a compound of divalent Eu 5% too small.", "r²SCAN puts europium's filled 4f states too high, so the real gap may be much wider than r²SCAN's.", "With spin–orbit coupling a gap in r²SCAN+rVV10 is usually too narrow, so it needn't be nearer the real one than the gap without."], "caution": "Some of these results are doubtful; see the notes after them.", "values": {"magnetic_order": "ferromagnetic", "kind_of_order_is_decided_in_this_method": false, "net_moment_μB_per_formula_unit": 7.0, "magnetisation_T": 0.51, "site_moments_μB": {"Eu": 6.8}, "with_spin_orbit": {"sizes_of_spin_moments_μB": {"Eu": 6.77}, "net_spin_moment_μB_per_formula_unit": 6.98}, "without_it_on_the_same_k_points": {"sizes_of_spin_moments_μB": {"Eu": 6.8}, "net_spin_moment_μB_per_formula_unit": 7.0}, "list_of_orders": [{"order": "parallel spins", "energy_meV_per_magnetic_atom": 0}, {"order": "spins opposed in all of the Eu–Eu pairs at 4.44 Å, none at 6.29 Å and none at 8.15 Å", "energy_meV_per_magnetic_atom": 0.2}, {"order": "spins opposed in none of the Eu–Eu pairs at 4.44 Å, none at 6.29 Å and all at 8.15 Å", "energy_meV_per_magnetic_atom": 0.2}, {"order": "spins opposed in all of the Eu–Eu pairs at 4.44 Å, none at 6.29 Å and all at 8.15 Å", "energy_meV_per_magnetic_atom": 0.4}]}, "structure": {"cell": {"a": 4.444, "c": 8.152}, "sites": [["Ba", "1a", 0, 0, 0], ["Eu", "1b", 0.5, 0.5, 0.33], ["I", "1a", 0, 0, 0.5032], ["I", "1b", 0.5, 0.5, 0.8128], ["F", "2c", 0.5, 0, 0.1759]], "relaxed_in": "r²SCAN+rVV10", "starting_structure": "a calculated one from the Open Quantum Materials Database"}, "ground_state": {"method": "r²SCAN+rVV10", "program": "dft", "energy_above_hull_meV_per_atom": 23}, "notes_on_the_results": {"notes": ["By their coarse meshes of k-points, the list's energies can be several meV off.", "The lowest orders that were compared lie within 1 meV per magnetic atom of each other, so in this method the crystal would order only below about 10 K, if at all, unless other pairs of spins couple more strongly.", "The crystal's strongest bonds, judged by their lengths, formed layers before its relaxation, and now form a three-dimensional network.", "The magnetic order is undecided, since the lowest states are too close to rank with confidence. One of them has opposed spins and no net moment, and the values are for another. The pairs that I bridges at over 140° are Eu–I–Eu at 8.15 Å (180°).", "This is the lowest state found from six collinear starts. The list's distances and energies, per Eu, are from rougher runs with fewer k-points, on the structure relaxed from parallel spins. With the full k-points, and relaxed only where that promised a gain, the best other state lies 0.2 meV per Eu higher. The gap depends on the order: in r²SCAN+rVV10 and on the same k-points, another state, with opposed spins and no net moment, has a gap that is 0.08 eV wider. The list leaves out further states, from +0.4 up."]}}